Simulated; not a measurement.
{"formula": "Pa3IBr7", "space_group": "P3m1", "property": "magnetic ground state among collinear orders", "method": {"name": "r²SCAN+rVV10", "program": "dft", "known_error": "On compounds of Ce, Yb and the actinides in our tests, it told rightly whether a magnet has a net moment or is an antiferromagnet in 29 of 41, and gave moments to 30 of 43 that have no magnetic order. Its competing phases and elements may have used any of our builds. Put on one zero, their energies agreed within 0.13 meV per atom in nine of ten, but about one magnetic run in fifty ended in another state."}, "notes": ["The moments are spins alone, and a site's is that within a sphere whose radius is about 0.4 of its atom's shortest bond.", "The values with spin–orbit coupling rest on a further run, with no atom moved and the spins started along c. All the others leave it out.", "Few compounds of Pa have been made, so a missing competing phase is likelier than usual.", "A partly filled 5f shell has several states in r²SCAN, and a calculation can end in one that is up to 0.1 eV per atom above the lowest, with another gap and another ranking of the magnetic orders.", "The moments on protactinium are the spins alone, without the orbital moment, which opposes the spin and is usually as large or larger. The real moments on protactinium, and their order, may be quite different, or they may vanish.", "r²SCAN puts the filled 5f levels of protactinium too high and the empty ones too low, so the real gap may be much wider than r²SCAN's, as it was by 1.5 to 2 eV in our tests of three dioxides.", "With spin–orbit coupling a gap in r²SCAN+rVV10 is usually too narrow, so it needn't be nearer the real one than the gap without."], "caution": "Some of these results are doubtful; see the notes after them.", "values": {"magnetic_order": "ferromagnetic", "kind_of_order_is_decided_in_this_method": false, "net_moment_μB_per_formula_unit": 5.0, "magnetisation_T": 0.17, "site_moments_μB": {"Pa": 1.16}, "with_spin_orbit": {"sizes_of_spin_moments_μB": {"Pa": 1.1}, "net_spin_moment_μB_per_formula_unit": 4.86}, "without_it_on_the_same_k_points": {"sizes_of_spin_moments_μB": {"Pa": 1.16}, "net_spin_moment_μB_per_formula_unit": 5.0}}, "structure": {"cell": {"a": 7.594, "c": 7.019}, "sites": [["Pa", "3d", 0.1724, 0.8276, 0], ["I", "1a", 0, 0, 0.3118], ["Br", "1b", "1/3", "2/3", 0.7012], ["Br", "3d", 0.5079, 0.4921, 0.2588], ["Br", "3d", 0.8247, 0.1753, 0.7485]], "relaxed_in": "r²SCAN+rVV10", "starting_structure": "a calculated one from the Alexandria database"}, "ground_state": {"method": "r²SCAN+rVV10", "program": "dft", "energy_above_hull_meV_per_atom": 76}, "notes_on_the_results": {"notes": ["By their coarse meshes of k-points, the list's energies can be several meV off.", "The magnetic order is undecided, since the lowest states are too close to rank with confidence. One of them has opposed spins and no net moment, and the values are for another.", "This is the lowest state found from 14 collinear starts. The list's distances and energies, per Pa, are from rougher runs with fewer k-points, on the structure relaxed from parallel spins. With the full k-points, and relaxed only where that promised a gain, the best other state lies 0.3 meV per Pa higher. The list leaves out further states, from +87 up."]}}